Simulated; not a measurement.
{"title": "On bare β-Ga₂O₃(010), BF₃ hands one F to one Ga atom, while the rest of it bonds to an O atom", "sort": "barrier of a ligand's transfer to an oxide", "process": "A model of a step in thermal atomic layer etching. Materials and reagents are varied systematically, so this pair needn't be a known or workable etch.", "equation": "O* + BF₃ → O–BF₂* + F*", "notation": "A star marks what is bound to the surface. Each gas is the one written molecule, though some would condense or form dimers, as those of Al and Ga do strongly.", "surface": "bare β-Ga₂O₃(010). The reacting atom is one of the top Ga atoms, chosen for its low coordination. It starts with 3 O as neighbours. Only paths that hand the ligand to that atom were searched.", "series": [{"series": "On oxides, BF₃ hands one F to a metal atom, while the rest of it bonds to an O atom", "what_changes": "the surface", "here": "bare β-Ga₂O₃(010)"}, {"series": "On bare β-Ga₂O₃(010), a reagent hands one F to one Ga atom, while the rest of it bonds to an O atom", "what_changes": "the reagent", "here": "BF₃"}], "method": {"slab": "The slab was cut from the bulk crystal, with 6 planes, of which the lowest 2 are held. Its back is bare and relaxed. For this record DFT relaxed all but the 40 held atoms of the slab's 120 (Ga₄₈O₇₂), in a periodic cell of 11.59 by 12.21 Å at 104° (1.37 nm²) that is 22.5 Å high.", "dft": "Plane-wave PAW DFT, with a cutoff of 570 eV (around which the plane waves fade out), the Γ point alone, Gaussian smearing of 0.02 eV and a dipole correction. Each gas is one molecule in a box, at the same cutoff. Structures were converged on r²SCAN+rVV10's own forces, to 0.03 eV/Å unless a doubt says otherwise, by our optimiser, in which a learned potential only chooses the next point. Each energy is then a single point with a search for lower electronic states, magnetic ones included. The values in HSE06-D3(BJ), rev-vdW-DF2, RPBE and ωB97M-V are such single points on r²SCAN+rVV10's structures, and not those methods' own minima or saddles. RPBE has no dispersion term, so can put a state that dispersion binds, as it does a large adsorbed molecule, far too high.", "search": "Paths were searched with the potential PET-MAD (PET-MAD-S 1.6, learned from r²SCAN without spin), with D3(BJ) added. From 24 choices of reacting atoms it relaxed 198 poses with the bonds half made, tried to climb from 16 of them to saddles, and drove the bonds from 20 other starts, and found 29 paths, repeats included. The choices were of these sorts: B goes to a bridging O of the same Ga atom; B goes to a bridging O that isn't bonded to that Ga atom. 3 of the lowest paths were then tried in DFT. The record gives one that runs downhill from the gas if there is one, and otherwise the lowest, preferring those without side reactions. Each saddle has a negative curvature in DFT, and was followed down on both sides. A lower path, or another reaction altogether, may exist. The chosen path began with the reagent's centre already on the anion, so DFT also sought the way there, by drawing that bond apart.", "zero_point_terms": "They are harmonic, from the vibrations of 9 atoms at and around the reacting bonds, with all the others held.", "warnings": "The optimiser's points go through the program's interface for dynamics, which can warn of a trajectory's energy whenever the search jumps to an unrelated structure. A real change of electronic state at a given structure shows against its single point, and is then listed as a doubt."}, "known_errors": ["This sort of step hasn't been checked against measurements on surfaces.", "A search with twice the effort and another seed led DFT to a highest saddle or a product over 0.1 eV lower in 8 of 28 repeated cases (by up to 1.19 eV), and to another sort of outcome in 3. On bare oxides alone, it found a lower one in 4 of 7. A finer k-mesh changed 14 cases' energies by 0.003 eV on average (0.4% of their mean size), and by at most 0.01.", "Molecules and crystals passed our check of the changes between like cases, against measured or tabulated enthalpies, which include the vibrations that these energies lack. r²SCAN+rVV10's mean errors, with their shares of the enthalpies' mean size, were 0.17 eV (5%) for 19 sublimations of halides, 0.10 eV (9%) for 13 gaseous dimers and adducts, 0.31 eV (33%) for 9 gas reactions that each exchange two to four F for Cl (half of it from InF₃ alone) and 0.33 eV (35%) for 4 reactions that form gaseous acetylacetonates. In the first two groups its values mostly lie above the enthalpies. On r²SCAN+rVV10's structures the four shares were 4, 8, 50 and 52% in HSE06-D3(BJ); 11, 10, 39 and 46% in rev-vdW-DF2; 43, 42, 41 and 53% in RPBE; 4, 5, 35 and 24% in ωB97M-V.", "Energies are electronic ones, extrapolated to no smearing, with no zero-point, thermal or entropy terms and no spin–orbit coupling. They hold for this slab and coverage, and the slab's size wasn't varied for this case.", "Products in which the halogen has also taken the site of one of the surface's O weren't sought, so the series leave out the few that turned up. "], "reacting_bonds": {"site_and_mechanism": "B goes to a bridging O of the same Ga atom", "bonds_to_form": ["F124–Ga104", "B121–O111"], "bonds_to_break": ["B121–F124"], "bonds_free_to_break_or_stay": ["O111–Ga104"]}, "outcome": "One saddle was found on the path.", "values": [{"quantity": "barrier", "definition": "The energy of the saddle less that of the path's start.", "eV": {"r²SCAN+rVV10": 0.2, "HSE06-D3(BJ)": 0.23, "rev-vdW-DF2": 0.18, "RPBE": 0.14, "ωB97M-V": 0.2}, "agreement": "The slab's 4 methods with dispersion span 0.05 eV, or 25% of r²SCAN+rVV10's value.", "zero_point_term_to_add_eV": {"r²SCAN+rVV10": -0.02}}, {"quantity": "saddle's energy from the gas", "definition": "The energy of the saddle less that of the reactants apart. It's negative where the saddle lies below the gas's level.", "eV": {"r²SCAN+rVV10": -2.34, "HSE06-D3(BJ)": -2.16, "rev-vdW-DF2": -1.88, "RPBE": -1.13, "ωB97M-V": -2.33}, "agreement": "The slab's 4 methods with dispersion agree on the sign, and span 0.46 eV, or 20% of r²SCAN+rVV10's value. RPBE, without dispersion, has the same sign as r²SCAN+rVV10.", "zero_point_term_to_add_eV": {"r²SCAN+rVV10": 0.02}}, {"quantity": "reverse barrier", "definition": "The energy of the saddle less that of the path's end.", "eV": {"r²SCAN+rVV10": 0.48, "HSE06-D3(BJ)": 0.54, "rev-vdW-DF2": 0.57, "RPBE": 0.65, "ωB97M-V": 0.51}, "agreement": "The slab's 4 methods with dispersion span 0.09 eV, or 19% of r²SCAN+rVV10's value.", "zero_point_term_to_add_eV": {"r²SCAN+rVV10": 0.0}}, {"quantity": "adsorption energy", "definition": "The energy of the path's start less that of the reactants apart. It's negative where the gas binds. That state is a chemically bound adduct, with B121–O111 formed. Only places near the reacting sites were searched.", "eV": {"r²SCAN+rVV10": -2.54, "HSE06-D3(BJ)": -2.38, "rev-vdW-DF2": -2.06, "RPBE": -1.26, "ωB97M-V": -2.53}, "agreement": "The slab's 4 methods with dispersion agree on the sign, and span 0.48 eV, or 19% of r²SCAN+rVV10's value. RPBE, without dispersion, has the same sign as r²SCAN+rVV10.", "zero_point_term_to_add_eV": {"r²SCAN+rVV10": 0.05}}, {"quantity": "reaction energy", "definition": "The energy of the path's end less that of the reactants apart. It's negative where the step releases energy. The product is the minimum in which this path ends, and may not be the lowest.", "eV": {"r²SCAN+rVV10": -2.81, "HSE06-D3(BJ)": -2.69, "rev-vdW-DF2": -2.45, "RPBE": -1.78, "ωB97M-V": -2.84}, "agreement": "The slab's 4 methods with dispersion agree on the sign, and span 0.39 eV, or 14% of r²SCAN+rVV10's value. RPBE, without dispersion, has the same sign as r²SCAN+rVV10.", "zero_point_term_to_add_eV": {"r²SCAN+rVV10": 0.03}}], "rate_constants": {"about": "log₁₀ of rates in s⁻¹ over one saddle at one site, by harmonic transition-state theory. Each takes its method's energies, and r²SCAN+rVV10's quantum vibrations of the atoms that the zero-point terms cover, with those under 50 cm⁻¹ raised to that. The spread is that of the methods with dispersion. It isn't the whole error, since tunnelling, other paths, anharmonic motion and the other atoms' entropy are left out. None is given where a barrier is too low for the theory, or from a molecule that the method binds by under 3kT. They haven't been checked against measurements, and aren't rates of growth or etching.", "tables": [{"of": "From the path's start over the saddle. The molecule can desorb instead, so this doesn't rank gases by how readily they react.", "rates": [{"celsius": 150, "log10_per_second": {"r²SCAN+rVV10": 10.8, "HSE06-D3(BJ)": 10.5, "rev-vdW-DF2": 11.1, "RPBE": 11.6, "ωB97M-V": 10.8}, "spread_in_decades": 0.6}, {"celsius": 250, "log10_per_second": {"r²SCAN+rVV10": 11.3, "HSE06-D3(BJ)": 11.0, "rev-vdW-DF2": 11.5, "RPBE": 11.9, "ωB97M-V": 11.3}, "spread_in_decades": 0.5}, {"celsius": 350, "log10_per_second": {"r²SCAN+rVV10": 11.6, "HSE06-D3(BJ)": 11.4, "rev-vdW-DF2": 11.8, "RPBE": 12.1, "ωB97M-V": 11.6}, "spread_in_decades": 0.4}]}, {"of": "Backwards from the path's end over the saddle.", "rates": [{"celsius": 150, "log10_per_second": {"r²SCAN+rVV10": 7.3, "HSE06-D3(BJ)": 6.5, "rev-vdW-DF2": 6.2, "RPBE": 5.2, "ωB97M-V": 6.8}, "spread_in_decades": 1.1}, {"celsius": 250, "log10_per_second": {"r²SCAN+rVV10": 8.4, "HSE06-D3(BJ)": 7.8, "rev-vdW-DF2": 7.5, "RPBE": 6.7, "ωB97M-V": 8.0}, "spread_in_decades": 0.9}, {"celsius": 350, "log10_per_second": {"r²SCAN+rVV10": 9.1, "HSE06-D3(BJ)": 8.7, "rev-vdW-DF2": 8.4, "RPBE": 7.8, "ωB97M-V": 8.8}, "spread_in_decades": 0.7}]}]}, "notes": ["A separate search over sites and conformers found no product of this equation alone that lies more than 0.05 eV below this path's.", "The bond B121–O111 is already made at the path's start, so the reagent is chemically bound there. Any barrier on the way into that adduct is unknown."], "states": {"about": "All of these are r²SCAN+rVV10's, unless a key names another method. An atom's number is its place in the cell, and a bonded neighbour is any atom within about 1.3 times the sum of the covalent radii, which at a saddle can be a mere contact. Energies count from the surface before the step, with any arriving gas far away. An imaginary wavenumber is from DFT's curvature along a direction that the optimiser's model gave, so its size is a lower limit. Stiff vibrations are the harmonic ones above 1300 cm⁻¹, of the atoms around the reacting bonds alone. A slab's gap and edges are those of the whole thin slab at its k-points, surface states and underside included, so they aren't the material's own. Where a molecule has no bound empty level, its LUMO is a state of its box. The dipole is the whole cell's, and is positive where its positive end is on top.", "in_order": [{"state": "the surface before the step", "is": "a minimum", "lengths_Å": {"O111–Ga104": 1.73}, "bonded_neighbours_Å": {"Ga104": "O111 1.73, O116 1.79, O98 1.83", "O111": "Ga104 1.73, Ga85 1.85"}, "bader_charges_e": {"Ga104": 1.85, "O111": -1.24}, "gap_eV": {"r²SCAN+rVV10": 1.92, "HSE06-D3(BJ)": 3.11}, "band_edges_from_the_vacuum_eV": {"r²SCAN+rVV10": {"highest_filled": -6.41, "lowest_empty": -4.48}, "HSE06-D3(BJ)": {"highest_filled": -7.19, "lowest_empty": -4.08}}, "dipole_e_Å": 0.0}, {"state": "the arriving gas", "is": "a molecule of BF₃", "lengths_Å": {"B121–F124": 1.31}, "stiff_vibrations_per_cm": [1461, 1462], "bonded_neighbours_Å": {"B121": "F123 1.31, F122 1.31, F124 1.31", "F124": "B121 1.31"}, "bader_charges_e": {"B121": 2.51, "F124": -0.84}, "homo_lumo_gap_eV": {"r²SCAN+rVV10": 10.21, "HSE06-D3(BJ)": 11.24}}, {"state": "the path's start", "is": "a minimum", "energy_eV": -2.54, "lengths_Å": {"F124–Ga104": 1.97, "B121–O111": 1.44, "B121–F124": 1.52, "O111–Ga104": 1.86}, "stiff_vibrations_per_cm": [1301], "bonded_neighbours_Å": {"Ga104": "O116 1.78, O98 1.80, O111 1.86, F124 1.97", "O111": "B121 1.44, Ga104 1.86, Ga85 1.96", "B121": "F122 1.33, F123 1.46, F124 1.52, O111 1.44", "F124": "B121 1.52, Ga104 1.97"}, "bader_charges_e": {"Ga104": 1.96, "O111": -1.47, "B121": 2.5, "F124": -0.8, "sum over the atoms from the gas": 0.02}, "gap_eV": {"r²SCAN+rVV10": 1.93, "HSE06-D3(BJ)": 3.12}, "dipole_e_Å": -0.22, "other_bonds_since_the_reactants": "Ga101–F123 formed"}, {"state": "the saddle", "is": "a saddle", "energy_eV": -2.34, "lengths_Å": {"F124–Ga104": 1.79, "B121–O111": 1.37, "B121–F124": 2.13, "O111–Ga104": 1.92}, "angles_deg": {"B121–F124–Ga104": 84, "O111–Ga104–F124": 84, "F124–B121–O111": 88, "Ga104–O111–B121": 105}, "imaginary_wavenumber_per_cm": 146, "stiff_vibrations_per_cm": [1446], "bonded_neighbours_Å": {"Ga104": "F124 1.79, O116 1.80, O98 1.82, O111 1.92", "O111": "B121 1.37, Ga104 1.92, Ga85 1.99", "B121": "F122 1.31, F123 1.39, O111 1.37", "F124": "Ga104 1.79"}, "bader_charges_e": {"Ga104": 2.0, "O111": -1.52, "B121": 2.49, "F124": -0.74, "sum over the atoms from the gas": 0.06}, "gap_eV": {"r²SCAN+rVV10": 1.95, "HSE06-D3(BJ)": 3.13}, "dipole_e_Å": -0.23, "other_bonds_since_the_reactants": "Ga101–F123 formed"}, {"state": "the path's end", "is": "a minimum", "energy_eV": -2.81, "lengths_Å": {"F124–Ga104": 1.74, "B121–O111": 1.45, "B121–F124": 3.44, "O111–Ga104": 1.95}, "bonded_neighbours_Å": {"Ga104": "F124 1.74, O116 1.84, O98 1.87, O111 1.95", "O111": "B121 1.45, Ga85 1.92, Ga104 1.95", "B121": "F122 1.34, F123 1.51, O111 1.45, O115 1.54", "F124": "Ga104 1.74"}, "bader_charges_e": {"Ga104": 2.01, "O111": -1.47, "B121": 2.48, "F124": -0.73, "sum over the atoms from the gas": 0.08}, "gap_eV": {"r²SCAN+rVV10": 1.94, "HSE06-D3(BJ)": 3.12}, "dipole_e_Å": -0.48, "other_bonds_since_the_reactants": "Ga101–F123 and O115–B121 formed, and Ga85–O115 parted"}]}, "structures": {"about": "Positions in Å of the reacting groups and the atoms that hold them, with the vacuum along +z. The minima and saddles are r²SCAN+rVV10's. The slab is periodic in its plane, so two bonded atoms may be printed a cell apart.", "the path's start": "Ga85 1.48 9.97 12.23; O98 4.39 11.82 12.24; Ga101 1.46 13.13 13.59; Ga104 4.41 10.61 13.58; O111 2.68 9.99 13.78; O115 0.06 9.56 13.74; O116 5.84 9.57 13.76; B121 2.41 10.58 15.06; F122 2.07 9.79 16.07; F123 1.47 11.71 15.00; F124 3.76 11.24 15.33", "the saddle": "Ga85 1.49 9.98 12.19; O98 4.38 11.83 12.26; Ga101 1.46 13.17 13.55; Ga104 4.46 10.74 13.72; O111 2.68 10.02 13.79; O115 0.07 9.56 13.77; O116 5.83 9.58 13.70; B121 2.17 10.47 14.98; F122 2.08 9.76 16.07; F123 1.45 11.67 15.02; F124 4.06 11.41 15.33", "the path's end": "Ga85 1.61 9.98 12.02; O98 4.27 11.78 12.30; Ga101 1.33 13.02 13.58; Ga104 4.23 10.72 13.83; O111 2.41 10.01 13.77; O115 0.06 9.48 14.05; O116 5.66 9.57 13.68; B121 1.31 10.10 14.70; F122 1.53 9.59 15.91; F123 0.91 11.55 14.85; F124 4.34 11.61 15.32"}, "doubts": ["Some of these results are doubtful; see the notes after them."], "notes_on_the_results": {"doubts": ["The scan of the way into the adduct rose to about the highest given state's energy or above, and the way in from beyond its end wasn't calculated. So a higher saddle further out isn't ruled out."]}, "run_times": ["search for a molecule's low forms with the learned potential OrbMol-v2 (4 atoms): 14 s on 8 vCPUs (AMD EPYC).", "search for the step's paths with the learned potential PET-MAD and D3(BJ) (124 atoms): 1,776 s on 16 vCPUs (Intel Xeon).", "r²SCAN+rVV10 relaxation, with the learned potential PET-MAD choosing the steps, 8 runs (120 to 124 atoms): 43 to 177 s each on 16 vCPUs (AMD EPYC, Intel Xeon).", "r²SCAN+rVV10 single point, with a search for lower electronic states, 11 runs (120 to 124 atoms): 56 to 214 s each on 16 vCPUs (AMD EPYC, AMD EPYC 9755, Intel Xeon, Intel Xeon 6975P-C).", "r²SCAN+rVV10 relaxation of a molecule in the DFT code, with the learned potential PET-MAD choosing the steps (4 atoms): 31 s on 8 vCPUs (AMD EPYC).", "r²SCAN+rVV10 single point of a molecule in the DFT code, with a search for lower electronic states (4 atoms): 25 s on 8 vCPUs (AMD EPYC).", "r²SCAN+rVV10 search for saddles and their ends in the DFT code, with the learned potential PET-MAD choosing the steps, 2 runs (124 atoms): 661 to 1,045 s each on 16 vCPUs (Intel Xeon).", "search for the lowest product with the learned potential PET-MAD and D3(BJ) (124 atoms): 591 s on 16 vCPUs (AMD EPYC).", "rev-vdW-DF2 single point of a molecule in the DFT code, with a search for lower electronic states (4 atoms): 20 s on 8 vCPUs (AMD EPYC).", "RPBE single point of a molecule in the DFT code, with a search for lower electronic states (4 atoms): 12 s on 8 vCPUs (AMD EPYC).", "HSE06-D3(BJ) single point of a molecule in the DFT code, with a search for lower electronic states (4 atoms): 18 s on 8 vCPUs (AMD EPYC).", "ωB97M-V single point of a molecule in the DFT code, with a search for lower electronic states (4 atoms): 55 s on 8 vCPUs (AMD EPYC).", "rev-vdW-DF2 single point, with a search for lower electronic states (120 atoms): 72 s on 16 vCPUs (AMD EPYC 9755).", "RPBE single point, with a search for lower electronic states (120 atoms): 45 s on 16 vCPUs (Intel Xeon 6975P-C).", "HSE06-D3(BJ) single point, with a search for lower electronic states (120 atoms): 13 s on one H100.", "ωB97M-V single point, with a search for lower electronic states (120 atoms): 26 s on one H100.", "rev-vdW-DF2 single points on 3 structures in the DFT code, with a search for lower electronic states (124 atoms): 205 s on 16 vCPUs (Intel Xeon 6975P-C).", "RPBE single points on 3 structures in the DFT code, with a search for lower electronic states (124 atoms): 389 s on 16 vCPUs (Intel Xeon).", "HSE06-D3(BJ) single points on 3 structures in the DFT code, with a search for lower electronic states (124 atoms): 41 s on one H100.", "ωB97M-V single points on 3 structures in the DFT code, with a search for lower electronic states (124 atoms): 85 s on one H100.", "r²SCAN+rVV10 force constants by finite differences in the DFT code, 4 runs (120 to 124 atoms): 210 to 999 s each on 16 vCPUs (AMD EPYC, Intel Xeon).", "r²SCAN+rVV10 force constants by finite differences in the DFT code (4 atoms): 104 s on 8 vCPUs (AMD EPYC)."]}